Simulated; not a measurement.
{"formula": "CoRuZnSn", "space_group": "F-43m", "property": "magnetic ground state among collinear orders", "method": {"name": "r²SCAN", "program": "dft", "known_error": "On metals of V to Ni other than oxides and halides in our tests, it told rightly whether a magnet has a net moment or is an antiferromagnet in 82 of 96, made strong magnets' net moments 14% too large on average, and gave moments to 13 of 22 that have no magnetic order. Its competing phases and elements may have used any of our builds. Put on one zero, their energies agreed within 0.13 meV per atom in nine of ten, but about one magnetic run in fifty ended in another state."}, "notes": ["The moments are spins alone, and a site's is that within a sphere whose radius is about 0.4 of its atom's shortest bond.", "The values with spin–orbit coupling rest on a further run, with no atom moved and the spins started along c. All the others leave it out.", "r²SCAN puts the magnetic metals Cr, Fe and Co too low in energy beside many of their compounds, so one that has been made can seem unstable, most of all where that element is among its competing phases.", "Plain r²SCAN's moments in the antiferromagnetic metals that we tested were about right where the measured ones are large, but 1 to 2 μB too high where those are about 2 μB or less. Plain r²SCAN also gives moments, small or large, to many metals that have no magnetic order."], "caution": "Some of these results are doubtful; see the notes after them.", "values": {"magnetic_order": "antiferromagnetic", "kind_of_order_is_decided_in_this_method": true, "net_moment_μB_per_formula_unit": 0.0, "site_moments_μB": {"Co": [1.21, -1.21]}, "with_spin_orbit": {"sizes_of_spin_moments_μB": {"Co": 1.21}}, "without_it_on_the_same_k_points": {"sizes_of_spin_moments_μB": {"Co": 1.21}}, "list_of_orders": [{"order": "the ground state's order (spins opposed in half of the Co–Co pairs at 4.30 Å)", "energy_meV_per_magnetic_atom": -95}, {"order": "parallel spins (0.3 μB on Co)", "energy_meV_per_magnetic_atom": -0.1}, {"order": "no moments", "energy_meV_per_magnetic_atom": 0}]}, "structure": {"cell": {"a": 6.116}, "sites": [["Co", "4a", 0, 0, 0], ["Ru", "4b", 0.5, 0.5, 0.5], ["Zn", "4c", 0.25, 0.25, 0.25], ["Sn", "4d", 0.75, 0.75, 0.75]], "relaxed_in": "r²SCAN", "starting_structure": "a calculated one from the Open Quantum Materials Database"}, "ground_state": {"method": "r²SCAN", "program": "dft", "energy_above_hull_meV_per_atom": 127}, "notes_on_the_results": {"notes": ["By their coarse meshes of k-points, the list's energies can be several meV off.", "Spins are opposed in half of the Co–Co pairs at 4.32 Å and in all at 6.12 Å. The spins form alternating (111) layers, 3.5 Å apart. Only some starts reach its moments, and DFT often gives such a metal moments that the real one lacks, so this one's may not be real.", "This is the lowest state found from six collinear starts. The list's distances and energies, per Co, are from rougher runs with fewer k-points, on the structure relaxed from parallel spins. With the two compared states relaxed and with the full k-points, this state lies 99 meV per Co below the state without moments."]}}